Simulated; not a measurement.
{"formula": "BiCdS2Br", "space_group": "C2/m", "property": "point defect", "of": {"defect": "Br vacancy"}, "method": {"name": "r²SCAN supercell at one k-point, searched from several starting structures in PBEsol, corrected for its size, and set against HSE06's band edges", "program": "VASP 6.6.1, with our DFT code for the band edges and the permittivity, and pydefect 0.10.1 for the correction", "known_error": "Seven anion vacancies' levels were 0.6 eV from measured ones on average; formation energies were 0.5 eV off for Schottky and Frenkel pairs, nearly all in halides, and a like calculation of neutral oxygen vacancies was 0.8 eV off."}, "notes": ["Charges from +1 to −1 were calculated, in a supercell of 50 atoms whose images lie 9.7 Å apart. There, at one mean-value k-point, away from Γ, VASP relaxed seven defect structures with PBEsol, and then, with r²SCAN, the best at each charge that the defect held. A relaxation stops, often at its first step in the second functional, once it is predicted to gain under 4 meV more in the first or 8 meV in the second, and that gain is counted. One that runs out of steps may have up to 50 meV left. The size correction (after Kumagai and Oba) uses a static permittivity of 15 to 53 by axis.", "In such a compound of Bi, HSE06's gap may be too wide as well as too narrow, and the levels' depths err with it. The edges' error also passes into the formation energies of charged states, and of those with a shallow or localised carrier.", "The remaining notes are on the crystal's structure and ground state.", "Without spin–orbit coupling, the gap in r²SCAN of a compound of Pb, Bi or Po can be far wider than the real one, as it is in PbTe and Bi₂Te₃.", "With spin–orbit coupling a gap in r²SCAN is usually too narrow, so it needn't be nearer the real one than the gap without."], "caution": "Some of these results are doubtful; see the notes after them.", "values": {"host_band_gap_eV": 2.58, "stable_charges": [1, -1], "further_charges_may_be_stable": true, "transition_levels": [{"charges": "+1/-1", "above_valence_band_eV": 2.18, "below_conduction_band_eV": 0.4}], "formation_energy_with_fermi_level_at_valence_band_top_eV": {"+1": -0.91, "-1": 3.44}, "formation_energy_with_fermi_level_in_mid_gap_eV": 0.38, "growth_for_these_energies": {"favours_the_defect": "most", "chemical_potentials_from_elements_at_0_K_eV": {"Br": -1.24}, "in_equilibrium_with": ["elemental Bi", "solid CdS from the Materials Project", "solid Bi₂S₃ from the Materials Project"]}, "opposite_growth": {"chemical_potentials_from_elements_at_0_K_eV": {"Br": -1.08}, "in_equilibrium_with": ["Br₂ gas at 1000 K and 1 bar"], "adds_to_formation_energy_eV": 0.16}}, "structure": {"cell": {"a": 13.073, "b": 4.03, "c": 9.656, "beta": 91.58}, "sites": [["Bi", "4i", 0.283, 0, 0.1941], ["Cd", "2a", 0, 0, 0], ["Cd", "2c", 0, 0, 0.5], ["S", "4i", 0.0812, 0, 0.7564], ["S", "4i", 0.3563, 0, 0.9464], ["Br", "4i", 0.3625, 0, 0.57]], "relaxed_in": "r²SCAN", "starting_structure": "a measured one from the Crystallography Open Database"}, "ground_state": {"method": "r²SCAN", "program": "our DFT code", "energy_above_hull_meV_per_atom": 0, "magnetic_order": "none"}, "notes_on_the_results": {"notes": ["Aligned by the mean electrostatic potential, HSE06's valence-band top lies 0.36 eV below r²SCAN's, and its conduction-band bottom 0.09 eV above r²SCAN's, whose gap is 2.13 eV with the supercell's settings. These values leave out spin–orbit coupling, which narrows the ground state's gap by 0.43 eV. Unless it is said below, a deep level stays put while those edges move, so its depth changes by that edge's shift.", "The level (+1/−1) takes more than one electron at once (negative U), and there the charge 0 lies 0.40 eV higher by a hydrogen-like estimate.", "At a charge of +1, its 2 nearest Cd (at first 2.80 Å away) move about 0.35 Å outwards. At a charge of −1, its 2 nearest Cd (at first 2.80 Å away) move about 0.9 Å inwards.", "With the Fermi level at the valence-band top, S on Br's site and a distant vacancy of S together cost 1.7 eV less, so there this vacancy may turn into such a pair.", "Br₂ is taken as no richer than at 1000 K and 1 bar, and all else is at 0 K. With the Fermi level less than 0.91 eV above the valence-band top its energy is below zero, so it would form until it had pushed the Fermi level back."]}, "run_times": {"this_property": ["Our DFT code, r²SCAN single point, 2 runs (10 atoms): 8 s (40 k-points) and 15 s (162 k-points) on 4 vCPUs (AMD EPYC).", "Our DFT code, HSE06 single point with band energies (10 atoms, 48 k-points, bands at 1 k-point): 42 s on 16 vCPUs (AMD EPYC).", "Our DFT code, r²SCAN single point with band energies (10 atoms, 96 k-points, bands at 4 k-points): 19 s on 4 vCPUs (Intel Xeon).", "Our DFT code, r²SCAN DFPT Γ-point phonons, permittivity and Born charges with their ground state (10 atoms, 60 k-points, further k-points of its own for the field's response): 53 s on 16 vCPUs (AMD EPYC).", "pydefect, finite-size charge corrections, 6 runs: 2 to 3 s each on 4 vCPUs, summing to 14 s.", "Its runs, timed or not, include those on the perfect crystal, and any on an element, but not those behind its hull of competing phases."]}}